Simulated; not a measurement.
{"title": "Cd dissolved in W₂C", "series": ["Cd in conducting carbides, between the sites", "Cd in conducting carbides, on a metal's site", "Cd in conducting carbides, on a non-metal's site", "Guests in W₂C, between the sites", "Guests in W₂C, on the C site", "Guests in W₂C, on the W site"], "method": "Plane-wave PAW DFT in our DFT code, in a neutral periodic cell of the ideal crystal, of fixed size, at 0 K, with no zero-point energy or spin–orbit coupling. The learned potential PET-OMat-S 1.0 proposed starting structures, and gives none of the values. r²SCAN relaxed them with quicker settings: a 2×2×2 k-mesh, a smearing of 0.2 eV, coarser grids, larger cores for a host's late metals, and plane waves that fade out around 390 eV. r²SCAN's energies are single points at those structures, on a 6×6×6 mesh (interpolated from a coarser one) with that cutoff at 390 eV and a search for lower electronic and magnetic states, and are extrapolated from a smearing of 0.1 eV to none. PBEsol, RPBE and optB86b-vdW gave single points on the coarse mesh, with spin only where r²SCAN has moments and with those structures stretched to each one's own lattice, and take r²SCAN's correction for the mesh.", "definitions": "A solution energy is that of putting one guest atom in the crystal, and is positive where that costs energy. The guest comes from hexagonal close-packed Cd. A removed host atom goes to a reservoir at either of two limits. Each is where the host meets that pure element (body-centred cubic W; diamond) or, if that comes first, where the other element's vacancies cost nothing. Each method has its own limits, which are named as in r²SCAN. These are outer bounds, which ignore antisites, the host's other compounds and any that the guest would form. A relaxation volume is by how much the defect would swell the crystal at a fixed shape (which the bulk modulus also assumes), from the cell's pressure. The strain energy is roughly what that swelling would take off the solution energy, and hasn't been taken off. A route's highest saddle includes the making of any vacancy, and so is its activation energy in equilibrium, along its easiest direction. Routes and sites that aren't listed aren't compared, and may be lower.", "known_errors": "These solution energies haven't been checked against measurements. Interstitials' barriers in compounds haven't been checked against measurements. In compounds, activation energies were on average 51% off the measured ones, and 9 of 10 were too high. That misses our mark for the values. In tests, a final mesh 1.6 times as dense moved 9 solution energies by 0.03 eV on average (0.9% of their size, and 0.06 eV at most). Cells of twice the size moved 15 solution energies by 0.05 eV on average (1.4% of their size, and 0.19 eV at most). VASP in our DFT code's place moved 9 solution energies by 0.01 eV on average (0.3% of their size, and 0.03 eV at most).", "host": {"name": "W₂C", "structure": "ε-Fe₂N type, a hexagonal metal with half its octahedral holes filled", "space_group": "P-31m (162)", "r²SCAN lattice constants, Å": [5.226, 5.226, 4.745], "r²SCAN bulk modulus, GPa": 352, "supercell": "108 sites, at least 11.48 Å from their images", "formation energy, eV per atom": {"r²SCAN": -0.03, "PBEsol": -0.08, "RPBE": -0.05, "optB86b-vdW": -0.07}, "r²SCAN mean Bader charges, e": {"W": 0.89, "C": -1.78}, "r²SCAN chemical potentials, in eV from the pure elements'": {"W-rich": {"W": 0.0, "C": -0.08}, "C-rich": {"W": -0.04, "C": 0.0}}}, "sites": {"on the W site": {"solution energy, eV": {"against pure W": {"r²SCAN": 2.54, "PBEsol": 2.7, "RPBE": 2.71, "optB86b-vdW": 2.64}, "W-rich": {"r²SCAN": 2.54, "PBEsol": 2.69, "RPBE": 2.68, "optB86b-vdW": 2.62}, "C-rich": {"r²SCAN": 2.5, "PBEsol": 2.58, "RPBE": 2.63, "optB86b-vdW": 2.54}}, "agreement": "r²SCAN, PBEsol, RPBE and optB86b-vdW put its value against pure W from 2.54 to 2.71 eV, a spread of 7% of r²SCAN's value.", "in r²SCAN": {"guest's nearest atoms' distances, Å": {"C": [2.25, 2.27, 2.28], "W": [2.84, 2.84, 2.84]}, "guest's Bader charge, e": 0.5, "guest's Bader volume, Å³": 13.9, "guest's moment, μB": 0.0, "relaxation volume, Å³": 4.8, "those distances in the perfect crystal, Å": {"C": [2.1, 2.12, 2.12]}, "guest's distance from the site, Å": 0.26, "largest move of a host atom, Å": 0.16, "strain energy of the fixed cell, eV": 0.02, "atoms around the guest (x y z from it, Å)": "C -1.00 -1.74 1.01; C -0.98 1.44 -1.46; C 1.74 -0.13 -1.46; W 0.86 1.49 2.25; W -1.82 -0.19 2.17; W 0.75 -1.67 2.17; W -0.11 2.92 -0.22; W 2.59 1.36 -0.22; W 0.81 1.41 -2.59; W 2.61 -1.64 -0.25; W -2.72 1.44 -0.25; W -2.75 -1.66 -0.14; W -0.06 -3.21 -0.14; W -1.82 -0.04 -2.65; W 0.88 -1.60 -2.65; C 1.67 2.89 0.92"}}, "on the C site": {"solution energy, eV": {"against pure C": {"r²SCAN": 7.17, "PBEsol": 7.22, "RPBE": 7.25, "optB86b-vdW": 6.95}, "W-rich": {"r²SCAN": 7.09, "PBEsol": 7.01, "RPBE": 7.15, "optB86b-vdW": 6.79}, "C-rich": {"r²SCAN": 7.17, "PBEsol": 7.22, "RPBE": 7.25, "optB86b-vdW": 6.95}}, "agreement": "r²SCAN, PBEsol, RPBE and optB86b-vdW put its value against pure C from 6.95 to 7.25 eV, a spread of 4% of r²SCAN's value.", "in r²SCAN": {"guest's nearest atoms' distances, Å": {"W": [2.48, 2.48, 2.48, 2.7, 2.7, 2.7], "C": [2.88, 3.06, 3.06, 3.06, 3.06, 3.06, 3.06]}, "guest's Bader charge, e": -0.09, "guest's Bader volume, Å³": 14.7, "guest's moment, μB": 0.0, "relaxation volume, Å³": 14.7, "those distances in the perfect crystal, Å": {"W": [2.1, 2.1, 2.1, 2.1, 2.1, 2.1]}, "guest's distance from the site, Å": 1.83, "largest move of a host atom, Å": 0.62, "strain energy of the fixed cell, eV": 0.18, "atoms around the guest (x y z from it, Å)": "W 1.15 -2.00 0.90; W 1.15 2.00 0.90; W -2.31 0.00 0.90; W -0.96 1.66 -1.89; W 1.92 0.00 -1.89; W -0.96 -1.66 -1.89; C 0.00 0.00 -2.88; C 0.02 -3.01 -0.54; C 2.60 -1.52 -0.54; C 0.02 3.01 -0.54; C -2.62 1.49 -0.54; C -2.62 -1.49 -0.54; C 2.60 1.52 -0.54; W -0.82 1.42 2.96; W 1.63 0.00 2.96; W -0.82 -1.41 2.96; W 3.41 0.00 0.66; W -1.71 -2.96 0.66; W -1.71 2.96 0.66", "each Wyckoff site's energy over the lowest, with the quicker settings, eV": [["1a", 0.0], ["2d", 0.91]]}}, "added, as an interstitial": {"solution energy, eV": {"r²SCAN": 7.25, "PBEsol": 7.05, "RPBE": 7.34, "optB86b-vdW": 6.87}, "agreement": "r²SCAN, PBEsol, RPBE and optB86b-vdW put it from 6.87 to 7.34 eV, a spread of 6% of r²SCAN's value.", "in r²SCAN": {"form": "The guest lies off the sites, 2.11 Å from the nearest.", "guest's nearest atoms' distances, Å": {"C": [2.34, 2.34, 2.99, 2.99, 2.99, 2.99, 2.99, 2.99], "W": [2.55, 2.55, 2.55, 2.55, 2.55, 2.55]}, "guest's Bader charge, e": 0.14, "guest's Bader volume, Å³": 13.2, "guest's moment, μB": 0.0, "relaxation volume, Å³": 17.2, "atoms around the guest (x y z from it, Å)": "C 0.00 0.00 2.34; C 0.00 0.00 -2.34; W 1.05 1.81 1.46; W -2.10 0.00 1.46; W 1.05 -1.81 1.46; W -1.05 1.81 -1.46; W 2.10 0.00 -1.46; W -1.05 -1.81 -1.46; C 2.59 -1.49 0.00; C 0.00 -2.99 0.00; C -2.59 1.49 0.00; C 2.59 1.49 0.00; C 0.00 2.99 0.00; C -2.59 -1.49 0.00", "strain energy of the fixed cell, eV": 0.24}}}, "compared": {"W-rich": {"lowest of these sites": {"r²SCAN": "W site", "PBEsol": "W site", "RPBE": "W site", "optB86b-vdW": "W site"}, "each route's highest saddle over the guest on its lowest site, eV": {"as an interstitial": {"r²SCAN": 5.97, "PBEsol": 5.67, "RPBE": 5.83, "optB86b-vdW": 5.53}, "by W vacancies": {"r²SCAN": 4.31, "PBEsol": 4.9, "RPBE": 4.22, "optB86b-vdW": 4.57}}, "lowest of these routes": {"r²SCAN": "by W vacancies", "PBEsol": "by W vacancies", "RPBE": "by W vacancies", "optB86b-vdW": "by W vacancies"}}, "C-rich": {"lowest of these sites": {"r²SCAN": "W site", "PBEsol": "W site", "RPBE": "W site", "optB86b-vdW": "W site"}, "each route's highest saddle over the guest on its lowest site, eV": {"as an interstitial": {"r²SCAN": 6.01, "PBEsol": 5.78, "RPBE": 5.88, "optB86b-vdW": 5.61}, "by W vacancies": {"r²SCAN": 4.27, "PBEsol": 4.8, "RPBE": 4.17, "optB86b-vdW": 4.49}}, "lowest of these routes": {"r²SCAN": "by W vacancies", "PBEsol": "by W vacancies", "RPBE": "by W vacancies", "optB86b-vdW": "by W vacancies"}}}, "run_times": ["r²SCAN relaxation of the perfect supercell, in our DFT code (108 atoms): 67 s on 16 vCPUs (AMD EPYC).", "r²SCAN single points at the full cutoff, on the fine mesh with a search for lower electronic states, and on the coarse mesh, in our DFT code (108 atoms): 390 s on 32 vCPUs (AMD EPYC).", "single points in PBEsol, RPBE, optB86b-vdW, in our DFT code (108 atoms): 149 s on 8 vCPUs (AMD EPYC).", "relaxations of a reference crystal or molecule in each functional, in our DFT code, 8 runs (1 to 9 atoms): 4 to 70 s each on 8 vCPUs (AMD EPYC, AMD EPYC 9755, Intel Xeon 6975P-C).", "a search for single sites' forms with the learned potential PET-OMat-S 1.0, which only proposes structures, 2 runs (108 atoms): 65 to 184 s each on 4 vCPUs (AMD EPYC).", "r²SCAN relaxations of one site, in our DFT code, 2 runs (108 atoms): 119 to 420 s each on 8 vCPUs (AMD EPYC 9755).", "r²SCAN single points at the full cutoff, on the fine mesh with a search for lower electronic states, and on the coarse mesh, in our DFT code, 5 runs (108 to 109 atoms): 27 to 39 s each on one H100.", "single points in PBEsol, RPBE, optB86b-vdW, in our DFT code, 3 runs (108 to 109 atoms): 11 to 19 s each on one H100.", "a search for forms and paths with the learned potential PET-OMat-S 1.0, which only proposes structures, 2 runs (109 atoms): 1,276 to 1,478 s each on 8 vCPUs (AMD EPYC).", "a stretch of the search for the lowest path, which is many r²SCAN relaxations and elastic bands, in our DFT code (109 atoms): 309 s on one H100."]}